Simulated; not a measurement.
{"step": "HCl* + O* → OH* + Cl*", "face": "RhAl(110)", "about": "Part of a network of reactions for the thermal atomic layer deposition of RhAl on itself. The slab was cut from the crystal at rev-vdW-DF2's lattice (a = 2.990 Å), and is 6.4 Å thick, with its lowest 50% of atoms held and Al and Rh outermost. In rev-vdW-DF2 it had the lowest surface energy of 8 endings of 5 low-index faces that aren't polar, each in its smallest cell, at chemical potentials midway between those of the film's equilibria with its two neighbouring solids. In rev-vdW-DF2's tests of this slab with Cl, CO and an adatom, a finer k-mesh than the energies' moved an energy of adsorption by up to 0.04 eV (2.3%), a wider cell (where the site was the same) by 0.009 eV (0.5%), and more held layers by 0.06 eV (3.7%), where the percentages are of those energies' mean size.", "method": "Plane-wave PAW DFT in our DFT code. rev-vdW-DF2 made the structures and vibrations, from starts that learned potentials proposed, and r²SCAN+rVV10, optB88-vdW and RPBE are single points on those structures. optB88-vdW is close kin to rev-vdW-DF2, so their agreement shows little, and RPBE has no dispersion, so it binds large fragments too weakly. A star marks what is adsorbed. Each fragment is alone in its cell on a clean face, where a film that grows is crowded and rough. Energies are electronic, with no zero-point energy unless they say so. The slab is Al32Rh32, with its lowest 32 atoms held, in a cell of 1.01 nm² by 22.5 Å, with a dipole correction. Its k-mesh is 2×2 shifted for structures and 3×3 for energies, which are extrapolated from a Gaussian smearing of 0.2 eV. Each energy had a search for lower electronic states. rev-vdW-DF2's also tested for a magnet, and the other methods have spin only where it found one. Wavenumbers are with the slab held still, so by the reduced mass the stretch of a bond to one of its atoms is too low, by up to about half where that atom is much the lighter. Reactants and products are each at their lowest found, and apart, from runs that aren't among those timed here. Atoms count as bonded within 1.22 times the sum of their covalent radii plus 0.1 Å, and hollows of different stacking aren't told apart.", "search": "The learned potential PET-MAD began 36 scans and 80 guesses with the bonds half made, and refined the lowest, which it also tried at 24 other places. Another learned potential climbed from 32 copies of the lowest tops. DFT tried 1 of the lowest paths, and a lower one may exist. Moves between sites and conformers are taken to be faster than the step. One calculator jumped between all these structures, which is the likely cause of any warning on its trajectory's energy.", "known_errors": ["Against 15 barriers of small molecules on Ru, Rh, Ir and NiAl, derived from measurements (three are those of functionals that match molecular beams, one of them RPBE), the mean absolute error was 0.41 eV (46% of the mean size) in rev-vdW-DF2, 0.50 (55%) in r²SCAN+rVV10, 0.35 (39%) in optB88-vdW and 0.16 (18%) in RPBE. On average rev-vdW-DF2 put the 7 from the gas 0.56 eV (77%) too low, the 5 splittings on the surface 0.29 eV (31%) too low and the 3 recombinations 0.28 eV (22%) too high. In rev-vdW-DF2, 29 differences between them of over 0.2 eV (0.87 on average) were 58% off, and 86% had the right sign. So rev-vdW-DF2 missed our pass mark (0.2 eV and 25%, with differences under 50% off and 85% right in sign). RPBE met it. Trends between faces are barely tested. No measured case had a halogen, a precursor or a large ligand, or was on Mo or a silicide.", "A random 162 steps were searched again on PET-MAD alone, about three times as hard and from another seed. In rev-vdW-DF2 its top was over 0.1 eV lower (about 14% of a typical barrier) in 24, and that much higher in 11. Only 10 of the lower ones were converged saddles that lead to the products, and those were at most 0.5 eV lower.", "As a test of the program alone, VASP made r²SCAN+rVV10 single points on the same structures for 1099 steps of smaller fragments without spin. Its barriers differed from our DFT code's by a mean 0.004 eV (0.6% of their mean size), and by at most 0.03."], "outcome": "On the lowest proposed path DFT found no saddle, and its start relaxed straight to the products. The top is no stationary point: DFT relaxed it with its reacting coordinates held where PET-MAD's path was highest, and with springs on any other bond within the adsorbate that was about to part. Its distances from the slab were held too, as a first relaxation slid away from that point or was otherwise unsound.", "top_above_the_reactants_eV": {"rev-vdW-DF2": -0.09, "r²SCAN+rVV10": -0.14, "optB88-vdW": -0.08, "RPBE": -0.15, "range": "0.07 eV, 61% of their mean size (0.06 eV without RPBE)"}, "reaction_energy_eV": {"rev-vdW-DF2": -1.14, "r²SCAN+rVV10": -1.33, "optB88-vdW": -1.05, "RPBE": -0.86, "range": "0.47 eV, 43% of their mean size (0.28 eV without RPBE)", "signs": "agree"}, "rates": {"about": "By transition-state theory, at kT/h over the highest in free energy of the top and the two sides, with no tunnelling, diffusion or count of equivalent paths. Where two fragments meet, a constant is per site, and is to be multiplied by both coverages. The adsorbate's atoms vibrate harmonically on a rigid slab, with imaginary modes and those under 50 cm⁻¹ raised to that, which understates the entropy of what is loosely bound.", "°C": [200, 300, 400], "forward": {"rev-vdW-DF2_zero_point_change_to_the_top_eV": 0.04, "rev-vdW-DF2_prefactor_over_the_top_at_300_°C_per_s": "8.5e+11", "log10_rate_constant_per_s": {"rev-vdW-DF2": [12.4, 12.3, 12.2], "r²SCAN+rVV10": [13.0, 12.7, 12.6], "optB88-vdW": [12.4, 12.3, 12.2], "RPBE": [13.0, 12.9, 12.7], "range": [0.6, 0.6, 0.5], "range_without_RPBE": [0.6, 0.4, 0.4]}}, "backward": {"rev-vdW-DF2_zero_point_change_to_the_top_eV": -0.08, "rev-vdW-DF2_prefactor_over_the_top_at_300_°C_per_s": "1.3e+13", "log10_rate_constant_per_s": {"rev-vdW-DF2": [2.7, 4.6, 5.8], "r²SCAN+rVV10": [1.2, 3.3, 4.7], "optB88-vdW": [3.7, 5.3, 6.5], "RPBE": [6.3, 7.6, 8.4], "range": [5.1, 4.3, 3.7], "range_without_RPBE": [2.5, 2.0, 1.8]}}}, "in_rev-vdW-DF2": {"apart": {"HCl*": "no bond to the slab", "O*": "O to 2 Al and 1 Rh", "Cl*": "Cl to 1 Al and 2 Rh", "OH*": "O to 2 Al and 1 Rh"}, "along_the_path": {"top": {"eV_against_the_top_on_the_structures_mesh": 0.0, "parting_Cl1–H2_Å": 1.32, "forming_H2–O3_Å": 1.72, "bonded": "O to 2 Al"}, "after": {"eV_against_the_top_on_the_structures_mesh": -0.64, "parting_Cl1–H2_Å": 2.51, "forming_H2–O3_Å": 0.98, "bonded": "Cl to 1 Rh; O to 2 Al and 1 Rh"}}, "at_the_top": {"bonds_to_the_slab_Å": {"O3–Al(s)": [1.81, 1.81]}, "own_bonds_Å": {"Cl1–H2": 1.32}, "bader_charge_e": -1.54, "bader_charges_e": {"Cl1": -0.41, "H2": 0.36, "O3": -1.49}, "work_function_eV": {"clean": 5.05, "with_it": 5.73}, "largest_move_of_a_slab_atom_Å": 0.14, "wavenumbers_cm-1": "83i 25i 25i 115 450 482 502 580 2426", "structure_Å": "Cl1 0.00 0.00 3.86; H2 0.23 -0.56 2.68; O3 0.49 -1.05 1.06; Al(s) 1.30 0.20 0.01; Al(s) -0.42 -2.23 0.03"}}, "notes": ["In rev-vdW-DF2, r²SCAN+rVV10, optB88-vdW, RPBE the top lies below the reactants or the products, so the barrier is only the rise to the higher of those."], "run_times": ["a search for a fragment's poses with the learned potential PET-MAD (66 atoms): 114 s on 16 vCPUs (AMD EPYC).", "a search for a step's saddles with the learned potential PET-MAD (67 atoms): 2,277 s on 16 vCPUs (AMD EPYC).", "rev-vdW-DF2 search for a saddle and its ends in our DFT code, with the learned potential PET-MAD choosing the steps, 2 runs (67 atoms): 643 to 3,463 s each on 16 vCPUs (Intel Xeon).", "rev-vdW-DF2 relaxation of a slab in our DFT code (64 atoms): 21 s on 16 vCPUs (AMD EPYC).", "rev-vdW-DF2 single point on a slab in our DFT code, with a search for lower electronic states, 3 runs (64 to 67 atoms): 12 to 371 s each on 16 vCPUs (AMD EPYC, Intel Xeon).", "r²SCAN+rVV10 single point on a slab in our DFT code, with a search for lower electronic states, 2 runs (64 to 67 atoms): 55 to 174 s each on 16 vCPUs (AMD EPYC, Intel Xeon).", "optB88-vdW single point on a slab in our DFT code, with a search for lower electronic states, 2 runs (64 to 67 atoms): 19 to 42 s each on 16 vCPUs (AMD EPYC, Intel Xeon).", "RPBE single point on a slab in our DFT code, with a search for lower electronic states, 2 runs (64 to 67 atoms): 16 to 76 s each on 16 vCPUs (AMD EPYC, Intel Xeon).", "searches for saddles and their ends with a learned potential, and not DFT (67 atoms): 5 s on one shared H100.", "rev-vdW-DF2 relaxation of a held top in our DFT code, with the learned potential PET-MAD choosing the steps (67 atoms): 59 s on 16 vCPUs (AMD EPYC).", "rev-vdW-DF2 force constants of an adsorbate by finite differences in our DFT code (67 atoms): 147 s on 16 vCPUs (AMD EPYC)."]}